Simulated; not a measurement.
{"formula": "MgScAlO4", "space_group": "Imma", "property": "band gap", "method": {"name": "HSE06, without phonons or spin–orbit coupling, but for the values that name the coupling", "program": "dft", "known_error": "In our tests on crystals other than halides to which it gave 4 to 6 eV, HSE06 missed 14 measured band gaps by 0.4 eV on average, nearly always too narrow, and 28 edges of absorption by as much, either way."}, "caution": "The crystal's structure or ground state is in some doubt; see the notes after the results.", "structure": {"cell": {"a": 5.868, "b": 5.998, "c": 8.345}, "sites": [["Mg", "4c", 0.25, 0.25, 0.25], ["Sc", "4a", 0, 0, 0], ["Al", "4e", 0, 0.25, 0.6284], ["O", "8h", 0, 0, 0.7498], ["O", "8i", 0.2498, 0.25, 1.0001]], "relaxed_in": "r²SCAN", "starting_structure": "a calculated one from the Alexandria database"}, "values": {"band_gap_eV": 5.58, "gap_type": "direct", "valence_top_at": "Γ", "conduction_bottom_at": "Γ", "least_direct_gap_eV": 5.58, "band_gap_with_spin_orbit_eV": 5.58}, "ground_state": {"method": "r²SCAN", "program": "dft", "energy_above_hull_meV_per_atom": 78, "band_gap_eV": 4.33, "magnetic_order": "none"}, "notes_on_the_results": {"notes": ["Spin–orbit coupling doesn't change the gap in r²SCAN on this structure, and so is taken not to change HSE06's.", "The remaining notes are on the crystal's structure and ground state.", "Another structure of this formula, one from the Materials Project in space group R3m, lies 24 meV per atom below the crystal."]}, "run_times": {"this_property": ["HSE06 single point with band energies (14 atoms, 48 k-points, bands at 2 k-points): 8 s on 16 vCPUs (AMD EPYC).", "r²SCAN+SOC single point with band energies (14 atoms, 4×4×4 k-mesh, with a search for the band edges over many further k-points): 8 s on 16 vCPUs (AMD EPYC).", "Together these used 4.3 vCPU-minutes.", "Of these, the runs added for a study of the band edges with spin–orbit coupling (methods run: r²SCAN+SOC) used 2.1 vCPU-minutes.", "A calculation may also rest on runs that weren't added for it."]}}